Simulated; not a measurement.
{"formula": "ZnNiGaO4", "space_group": "C2/c", "property": "phonon spectrum", "method": {"name": "harmonic phonons by finite displacements in r²SCAN+U", "program": "The DFT code for the forces and phonopy 4.13 for the interpolation, with our own scripts for the force constants and sums", "known_error": "In our tests of r²SCAN on magnetic insulators, mostly with a U, the highest optical frequency at Γ, without any longitudinal shift, was typically 1% from the measured one and at worst 35% (17 crystals), and the entropy, which lacks the spins' part, up to 22% too low (4)."}, "notes": ["The force constants are from frozen waves at 6 distinct wavevectors, on a superlattice that is at least 11 Å across.", "Its magnetic state has less symmetry than its space group, as has any distortion that comes with it, which can split modes, and where it makes two kinds of one named point, the softer is listed.", "The LO–TO splitting is from Born charges and ε∞ found by perturbation theory with PBEsol+U, on the crystal as relaxed in PBEsol+U, with a U of 6.2 eV on Ni, so the longitudinal modes and the highest frequency are less sure than the rest.", "The sums over the modes are given whether or not the crystal survives to each temperature, and leave out anharmonicity, thermal expansion and the spins' part.", "An instability between the calculated wavevectors could be missed, as could a weak one to a uniform strain.", "The Debye temperature is that of a Debye spectrum with the same mean frequency, and can lie far from the usual one, which rests on the sound waves.", "The dispersion's lines are in the reciprocal axes of the conventional cell, and run from Γ up to the wave that doubles the primitive cell. A point with * is interpolated, which is least sure for the lowest branches, and can make a real mode imaginary. At ζ = 0 the longitudinal modes have their shift for that direction.", "Wavevectors q are in the reciprocal axes of the conventional cell. After ≡ comes the shortest equivalent one.", "The remaining notes are on the crystal's structure and ground state.", "In our tests on oxides, the gap in r²SCAN with a U missed measured ones by 0.5 eV on average, and was about as often too wide as too narrow.", "r²SCAN+U can choose the wrong magnetic order, or give one to a crystal that really has none.", "With a U, an order of the d orbitals can distort a crystal far more than it really does."], "caution": "Some of these results are doubtful; see the notes after them.", "values": {"has_imaginary_modes": false, "highest_frequency_cm-1": 691, "optical_frequencies_at_gamma_cm-1": [148, 151, 167, 172, 172, 178, 182, 189, 196, 246, 262, 308, 309, 321, 329, 332, 353, 364, 375, 382, 384, 423, 430, 441, 472, 474, 480, 518, 530, 537, 556, 575, 577, 597, 610, 617, 618, 686, 691], "frequencies_at_zone_boundary_cm-1": {"q = (1/2, 1/2, 0)": [86, 94, 131, 134, 144, 164, 169, 180, 197, 197, 223, 241, 242, 254, 283, 285, 306, 347, 355, 359, 369, 388, 397, 400, 419, 431, 461, 490, 500, 509, 523, 530, 534, 547, 563, 584, 601, 604, 629, 648, 675, 676], "q = (1/2, 1/2, 1/2)": [92, 101, 116, 123, 158, 165, 181, 188, 194, 217, 226, 235, 244, 254, 262, 297, 309, 340, 352, 354, 363, 386, 416, 437, 441, 452, 454, 458, 484, 502, 507, 518, 535, 552, 560, 579, 599, 606, 623, 650, 674, 684], "q = (1, 0, 0) ≡ (0, 1, 0)": [116, 121, 141, 149, 162, 168, 176, 180, 192, 217, 229, 234, 257, 263, 267, 279, 311, 313, 350, 382, 387, 394, 395, 411, 426, 447, 483, 488, 492, 501, 507, 526, 545, 574, 580, 584, 590, 607, 608, 650, 658, 666], "q = (0, 0, 1/2)": [117, 117, 130, 130, 169, 169, 177, 177, 215, 215, 223, 223, 240, 240, 268, 268, 325, 325, 346, 346, 357, 357, 424, 424, 440, 440, 492, 492, 503, 503, 524, 524, 536, 536, 559, 559, 604, 604, 639, 639, 666, 666], "q = (1, 0, 1/2)": [125, 125, 133, 133, 173, 173, 176, 176, 211, 211, 229, 229, 258, 258, 270, 270, 316, 316, 349, 349, 377, 377, 414, 414, 452, 452, 479, 479, 502, 502, 521, 521, 558, 558, 577, 577, 585, 585, 642, 642, 662, 662]}, "dispersion_cm-1": {"(ζ, 0, 0)": {"ζ = 0": [0, 0, 0, 149, 151, 168, 172, 172, 178, 182, 195, 200, 246, 262, 308, 311, 321, 329, 338, 353, 364, 375, 384, 412, 423, 430, 441, 472, 480, 485, 518, 537, 556, 556, 575, 577, 604, 610, 617, 623, 686, 691], "ζ = 1/2*": [79, 110, 144, 152, 159, 161, 168, 169, 181, 191, 201, 240, 244, 262, 279, 288, 313, 329, 355, 364, 377, 394, 397, 405, 417, 420, 470, 478, 505, 518, 522, 527, 530, 540, 587, 590, 598, 599, 622, 644, 668, 678], "ζ = 1": [116, 121, 141, 149, 162, 168, 176, 180, 192, 217, 229, 234, 257, 263, 267, 279, 311, 313, 350, 382, 387, 394, 395, 411, 426, 447, 483, 488, 492, 501, 507, 526, 545, 574, 580, 584, 590, 607, 608, 650, 658, 666]}, "(0, ζ, 0)": {"ζ = 0": [0, 0, 0, 148, 151, 167, 172, 175, 178, 182, 189, 196, 247, 263, 309, 316, 321, 329, 332, 353, 364, 382, 384, 390, 428, 430, 441, 472, 474, 480, 524, 530, 555, 566, 575, 577, 597, 617, 618, 630, 686, 691], "ζ = 1/2*": [75, 85, 131, 140, 160, 160, 166, 173, 191, 194, 195, 215, 243, 264, 295, 307, 315, 339, 356, 363, 374, 382, 388, 411, 416, 437, 453, 470, 484, 507, 517, 538, 542, 555, 558, 597, 602, 609, 615, 636, 674, 685], "ζ = 1": [116, 121, 141, 149, 162, 168, 176, 180, 192, 217, 229, 234, 257, 263, 267, 279, 311, 313, 350, 382, 387, 394, 395, 411, 426, 447, 483, 488, 492, 501, 507, 526, 545, 574, 580, 584, 590, 607, 608, 650, 658, 666]}, "(0, 0, ζ)": {"ζ = 0": [0, 0, 0, 151, 151, 167, 172, 172, 178, 182, 192, 196, 246, 262, 308, 311, 321, 329, 333, 353, 364, 375, 384, 417, 423, 441, 448, 472, 480, 483, 518, 530, 537, 556, 575, 577, 604, 610, 617, 621, 686, 691], "ζ = 1/4*": [72, 74, 122, 140, 146, 168, 173, 177, 181, 198, 198, 208, 249, 255, 293, 298, 322, 326, 344, 352, 363, 371, 388, 426, 427, 450, 464, 478, 485, 510, 512, 533, 533, 546, 565, 570, 607, 608, 624, 627, 679, 683], "ζ = 1/2": [117, 117, 130, 130, 169, 169, 177, 177, 215, 215, 223, 223, 240, 240, 268, 268, 325, 325, 346, 346, 357, 357, 424, 424, 440, 440, 492, 492, 503, 503, 524, 524, 536, 536, 559, 559, 604, 604, 639, 639, 666, 666]}}, "density_of_states": {"bin_width_cm-1": 40, "percent_of_modes": [0, 1, 3, 7, 12, 6, 6, 5, 7, 7, 6, 6, 8, 8, 7, 5, 6, 1]}, "mean_frequency_cm-1": 378, "mean_frequency_by_element_cm-1": {"Zn": 191, "Ni": 310, "Ga": 237, "O": 477}, "debye_temperature_of_the_mean_frequency_K": 726, "widest_gap_cm-1": 0, "zero_point_energy_meV_per_atom": 70.3, "vibrational_free_energy_meV_per_atom": {"50 K": 70, "100 K": 69, "200 K": 62, "298 K": 48, "600 K": -29, "1000 K": -188}, "vibrational_entropy_J_per_K_mol_atoms": {"50 K": 0.6, "100 K": 3.3, "200 K": 10.3, "298 K": 16.9, "600 K": 31.7, "1000 K": 43.8}, "isochoric_heat_capacity_J_per_K_mol_atoms": {"50 K": 1.8, "100 K": 6.4, "200 K": 14.2, "298 K": 18.6, "600 K": 23.0, "1000 K": 24.2}, "isochoric_specific_heat_at_298_K_J_per_g_K": 0.506, "mean_on_site_force_constant_N_per_m": {"Zn": 171, "Ni": 405, "Ga": 280, "O": 231}, "rms_displacement_along_one_axis_at_298_K_Å": {"Zn": 0.071, "Ni": 0.057, "Ga": 0.063, "O": 0.068}, "rms_displacement_along_one_axis_at_0_K_Å": {"Zn": 0.04, "Ni": 0.034, "Ga": 0.036, "O": 0.051}, "rms_displacement_by_axis_at_298_K_Å": {"Zn": {"a": 0.07, "b": 0.071, "c": 0.071}, "Ni": {"a": 0.054, "b": 0.054, "c": 0.059}, "Ga": {"a": 0.062, "b": 0.062, "c": 0.059}, "O": {"a": 0.067, "b": 0.067, "c": 0.069}}}, "structure": {"cell": {"a": 8.136, "b": 8.109, "c": 5.897, "beta": 133.43}, "sites": [["Zn", "4e", 0, 0.38, 0.25], ["Ni", "4c", 0.25, 0.25, 0], ["Ga", "4a", 0, 0, 0], ["O", "8f", 0.0126, 0.2402, 0.9914], ["O", "8f", 0.2262, 0.0154, 0.9675]], "relaxed_in": "r²SCAN+U (U = 2.4 eV on Ni)", "starting_structure": "a calculated one from the Alexandria database"}, "ground_state": {"method": "r²SCAN+U", "program": "dft", "energy_above_hull_meV_per_atom": 2, "magnetic_order": "antiferromagnetic", "kind_of_order_is_decided_in_this_method": false}, "notes_on_the_results": {"notes": ["The optical frequencies at Γ are without the shift of the longitudinal modes, which takes none above the highest.", "The zone's boundary is listed only where a wave doubles the cell. The softest mode there has 44% of its kinetic energy on Ga, 22% on O, 21% on Zn and 13% on Ni. Ga moves furthest.", "The spectrum has no gap wider than 6 cm⁻¹.", "The forces are those of its calculated antiferromagnetic order at 0 K.", "Its d or f orbitals are ordered, and how its modes split depends on which of their states the search found.", "The remaining notes are on the crystal's structure and ground state.", "The crystal's relaxation began in space group Imma with 14 atoms in the primitive cell, and didn't keep that symmetry.", "The magnetic order is undecided, since the lowest states are too close to rank with confidence.", "The gap depends on the order: in r²SCAN+U and on the same k-points, another state, with a net moment of 1.0 μB per formula unit, has a gap that is 0.14 eV narrower.", "Against the structure on which the magnetic orders were first compared, the lowest one's relaxation strains the crystal by up to 3.0% and shifts atoms by up to 0.07 Å."]}, "run_times": {"this_property": ["r²SCAN+U single point, 193 runs (spin-polarised): from 70 s (28 atoms, 192 k-points) to 4.3 min (56 atoms, 96 k-points) on 16 vCPUs (AMD EPYC), summing to 8.2 h.", "PBEsol+U single point, 5 runs (spin-polarised): from 14 s (28 atoms, 32 k-points) to 42 s (28 atoms, 192 k-points) on 16 vCPUs (AMD EPYC), summing to 2.1 min.", "PBEsol+U search for the lowest filling of the orbitals (28 atoms, 8 k-points, spin-polarised, light settings): 26 s on 4 vCPUs (AMD EPYC).", "PBEsol+U relaxation (28 atoms, 72 k-points, spin-polarised, 8 steps): 74 s on 16 vCPUs (AMD EPYC).", "PBEsol+U single point with band energies, 3 runs (14 atoms, 300 k-points, spin-polarised): from 16 s (bands at 30 k-points) to 34 s (bands at 455 k-points) on 16 vCPUs (AMD EPYC), summing to 67 s.", "PBEsol+U DFPT permittivity and Born charges with their ground state (14 atoms, 300 k-points, 8×8×8 k-mesh for the density and further k-points of its own for the field's response, spin-polarised): 9.0 min on 16 vCPUs (AMD EPYC).", "phonopy, phonon spectrum and thermal properties from given force constants (14 atoms): 7 s on 4 vCPUs (AMD EPYC).", "phonopy, phonon density of states from given force constants (14 atoms): 4 s on 4 vCPUs (AMD EPYC).", "phonopy, phonon dispersion from given force constants (14 atoms): 2 s on 4 vCPUs (AMD EPYC).", "Together these used 135 vCPU-hours."]}}